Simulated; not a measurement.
{"formula": "La3Si6N11", "space_group": "P4bm", "property": "large polarons", "method": {"name": "r²SCAN, by Fröhlich's model and Feynman's solution of it, from the band masses, the Born charges and the vibrations at Γ", "program": "dft", "known_error": "In our tests on six simple semiconductors and halides, the electrons' coupling lay within 20% of the value that follows from measurements in five (listed by Devreese, arXiv:cond-mat/0004497) and was half of it in CuCl (whose measured phonon we took from memory), and holes, edges of d or f bands and compounds of Pb, Bi or Po weren't tested."}, "notes": ["Masses are in electron masses, at the polar phonons' energy from each band edge, and α is the Fröhlich coupling. The model leaves out short-range forces, which can trap a carrier whatever its α.", "Here k is in the reciprocal vectors of the cell that is given.", "The remaining notes are on the crystal's structure and ground state.", "The gap in r²SCAN is typically 20 to 30% too narrow, by our tests."], "structure": {"cell": {"a": 10.197, "c": 4.85}, "sites": [["La", "2a", 0, 0, 0], ["La", "4c", 0.181, 0.681, 0.0132], ["Si", "4c", 0.3833, 0.8833, 0.0442], ["Si", "8d", 0.0783, 0.2094, 0.5344], ["N", "2b", 0.5, 0, 0.0696], ["N", "4c", 0.3463, 0.8463, 0.6981], ["N", "8d", 0.0744, 0.233, 0.1817], ["N", "8d", 0.0799, 0.822, 0.6406]], "relaxed_in": "r²SCAN", "starting_structure": "a measured one from the Crystallography Open Database"}, "values": {"electron_frohlich_coupling": null, "electron_polaron_binding_meV": null, "electron_polaron_mass_m_e": null, "hole_frohlich_coupling": 2.34, "hole_polaron_binding_meV": 163, "hole_polaron_mass_m_e": 2.5, "mean_longitudinal_polar_phonon_meV": 67}, "ground_state": {"method": "r²SCAN", "program": "dft", "energy_above_hull_meV_per_atom": 0, "magnetic_order": "none"}, "notes_on_the_results": {"notes": ["ε∞ is 5.12 and ε₀ is 14.1, and 1/ε∞ − 1/ε₀, as a mean over directions, is 0.124. The longitudinal polar modes that screen most lie between 27 and 128 meV. One mean stands for them only roughly.", "Electrons, at a point near k = (0, 0, 0.37): the conductivity mass is 2.4, and α uses ⟨√m⟩² = 2.8, over 2 bands. Summed over the polar modes, α is 3.13, and with a mean phonon of 67 meV the length √(ħ/2mω) is 4.5 Å. The polaron is bound by 220 meV, and its mass is 6.2. With the band's anisotropy, the coupling is taken to add to the polaron's mass as α = 4.07 would in a round band. The bands' mixing, which is left out, would make the polaron heavier. By direction and band, the masses run from about 1.3 to 9.0 or more, so one mass stands for them only roughly. So heavy a carrier, with so short a length, may really be a small polaron, which this model doesn't describe. None of these numbers for the electrons counts as a value, since in r²SCAN another valley at Γ, or a flat stretch of the band, lies within 0.05 eV of their edge, and the model leaves that out.", "Holes, at Z: the conductivity mass is 1.6, and α uses ⟨√m⟩² = 1.6. Summed over the polar modes, α is 2.34, and with a mean phonon of 67 meV the length √(ħ/2mω) is 6.0 Å. The polaron is bound by 163 meV, and its mass is 2.5."]}, "run_times": {"this_property": ["r²SCAN DFPT Γ-point phonons, permittivity and Born charges with their ground state (40 atoms, 24 k-points, further k-points of its own for the field's response): 2.2 min on 16 vCPUs (AMD EPYC).", "r²SCAN single point with band energies, 2 runs (40 atoms, 24 k-points): 38 s (bands at 50 k-points) and 38 s (bands at 49 k-points) on 16 vCPUs (AMD EPYC).", "r²SCAN single point with band energies, 3 runs (40 atoms, 24 k-points): from 32 s to 46 s (both of those: bands at 3 k-points) on 4 vCPUs, summing to 1.9 min.", "Together these used 63 vCPU-minutes."]}}